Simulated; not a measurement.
{"property": "adsorption energy", "adsorbate": "tBuOH", "adsorbate_name": "tert-butanol", "adsorbate_formula": "C4H10O", "surface": "Ru(0001), with a full layer of H in fcc hollows", "series": ["Adsorption of water and the alcohols, ROH, on Ru(0001), with a full layer of H in fcc hollows, changing the group R", "Adsorption of tBuOH on Ru(0001), changing how the surface is ended"], "definition": "The energy of the slab with one adsorbate, less those of the relaxed clean slab and the free adsorbate, so that a negative one means binding. It has no zero-point, thermal or spin–orbit term.", "method": "Plane-wave PAW DFT in our DFT code, with a dipole correction and Gaussian smearing of 0.2 eV, extrapolated to none. r²SCAN+rVV10 relaxed the slabs at a cutoff of 570 eV with a shifted 2×2 mesh, and their energies are single points with a shifted 3×3 mesh. rev-vdW-DF2 and vdW-DF2 each relaxed the lowest structure and its references again, with no search of its own (so a looser form may be lower in it) and with the slab scaled to its own lattice, at 510 eV (570 for vdW-DF2). VASP 6.6.1 repeated the main single points at 600 eV, from two starts of the spins and with a free moment. Its slabs had real-space projectors, and each of their starts began with a rough run in RPBE. The free adsorbate is in a box, at Γ with 0.01 eV of smearing, relaxed from a conformer that the learned potential OrbMol chose. Our DFT code's cutoffs are the middle of a smooth edge, and its single points have its search for lower electronic states. The slab's runs have no spin.", "slab": "The slab was cut from the bulk crystal, with 4 atomic layers. The lowest 2 are held at the bulk's places. Its cell has 64 Ru and 16 H, and one adsorbate on one side, which is 0.99 per nm².", "search": "The learned potential PET-MAD with D3 and another learned potential proposed poses from 240 starts and 48 further moves. DFT took a few steps in 10 trials, and went on to relax 4. The search was for the whole molecule, and didn't look for its reactions, whose products may lie much lower. Starts were put in contact, so a barrier may lie between the gas and a structure here.", "known_errors": "This sort of face wasn't checked against measurements. On others r²SCAN+rVV10 mostly bound small adsorbates too strongly, with mean errors of 23% for atoms, radicals and CO on bare metals, 31% for other molecules there and 41% on bare conducting compounds. Against the RPA on its own structures, on Cu, Ru, Mo and TiN, r²SCAN+rVV10 bound molecules more strongly by 0.42 eV on average (44%, in 38 cases), and atoms and radicals by 0.45 eV (12%, in 17). rev-vdW-DF2 did so by 21% and 13%. In 70 random cases, two searches that were at least as thorough as this one differed by over 0.05 eV in five (by up to 1.2 eV, or about 50%), and in a sixth only one of them found a minimum with the molecule whole. So a lower structure is missed in a few per cent or more. In 25 cases, 1.3 to 2 times the area moved the energy by 0.02 eV on average (1%), and 0.19 at most. On ten metallic faces two more held layers moved CO's and O's energies by 0.06 eV on average (2%), and by 0.13 at most.", "adsorption_energy_eV": {"r²SCAN+rVV10": -0.44, "rev-vdW-DF2": -0.35, "vdW-DF2": -0.35, "r²SCAN+rVV10 in VASP": -0.44}, "agreement": "The 3 functionals agree on the sign. They span 0.09 eV, or 20% of r²SCAN+rVV10's value.", "in_r²SCAN+rVV10": {"geometry": {"about": "A bond here is a distance within 0.4 Å of the sum of two covalent radii, or 0.3 Å with H.", "binding": "No atom of it is within bonding distance of the surface, and it has no ordinary hydrogen bond.", "pair_that_comes_nearest_to_a_bond_ang": {"adsorbate O to surface Ru": 3.11}, "height_of_its_lowest_O_over_the_outermost_Ru_ang": 3.11, "largest_move_in_the_slab_but_for_H_ang": {"Ru": 0.01}, "shortest_distance_to_its_periodic_images_ang": 6.51}, "parts_of_the_energy_eV": {"straining_the_slab": 0.01, "straining_the_adsorbate": 0.0, "joining_the_two_in_those_shapes": -0.45}, "rVV10's_term_within_the_whole_eV": -0.33, "bader_charges_e": {"net_on_the_adsorbate's_atoms": 0.0}, "dipole_of_the_free_adsorbate_debye": 1.57, "work_function_clean_and_covered_eV": [5.08, 4.51], "d_band_centre_of_the_clean_site_from_the_fermi_level_eV": {"Ru": -1.82}, "other_relaxed_structures": [{"binding": "No atom of it is within bonding distance of the surface, and it has no ordinary hydrogen bond.", "energy_from_the_same_zero_eV": -0.4}], "structure": {"about": "In Å, from the slab's nearest atom, with z along the outward normal.", "cell_ang": [[10.788, 0.0, 0.0], [-5.394, 9.343, 0.0], [0.0, 0.0, 28.0]], "adsorbate": ["C 2.09 2.56 3.13", "C 2.08 1.04 3.21", "C 1.42 0.56 4.50", "C 3.48 0.48 3.07", "O 1.26 0.62 2.09", "H 2.64 2.98 3.97", "H 1.07 2.95 3.15", "H 2.56 2.89 2.20", "H 0.41 0.95 4.57", "H 1.38 -0.53 4.53", "H 1.99 0.90 5.37", "H 3.46 -0.62 3.04", "H 3.94 0.83 2.14", "H 4.12 0.78 3.90", "H 1.28 -0.35 2.06"], "nearest_atoms_of_the_slab": ["H 0.00 0.00 0.00", "H 1.40 2.41 0.01", "H 2.79 0.00 0.00", "H 4.09 2.36 0.02", "H 5.45 0.03 0.01", "H 1.40 -2.29 0.02", "H 2.75 4.70 0.02", "Ru 1.40 0.81 -1.01", "Ru 4.10 0.81 -1.02", "Ru 2.75 3.15 -1.02", "Ru 0.05 -1.53 -1.02", "H 4.10 -2.30 0.02", "Ru 2.75 -1.52 -1.02", "H -1.29 2.36 0.02", "H 0.05 4.70 0.02", "H -1.30 -2.31 0.02", "H 6.79 2.37 0.02"]}}, "as_the_other_functionals_relaxed_it": {"rev-vdW-DF2": {"lattice_longer_by_percent": 0.5, "distance_from_its_O_to_Ru_ang": 3.23}, "vdW-DF2": {"lattice_longer_by_percent": 3.6, "distance_from_its_O_to_Ru_ang": 3.35}}, "orbital_levels_from_the_vacuum_eV": {"about": "An empty level within 1.2 eV of the vacuum is left out.", "r²SCAN+rVV10": {"free_adsorbate": {"highest_filled": -6.47}}}, "runs_below": "They are those on the slab with its adsorbate, and any that ran out of memory. The references' had like inputs, and are left out with their warnings. The first steps were stopped after six on purpose, which our DFT code can call a failure.", "run_times": ["relaxations with a learned potential, and not DFT (95 atoms): 20 s on one shared H100.", "search for poses with the learned potential PET-MAD-S 1.6.0 and D3 (95 atoms): 804 s on 16 vCPUs (Intel Xeon).", "r²SCAN+rVV10 first steps from several poses in our DFT code, 3 runs (95 atoms): 1,193 to 2,595 s each on 8 vCPUs (Intel Xeon).", "r²SCAN+rVV10 relaxation in our DFT code, 4 runs (95 atoms): 186 to 605 s each on 8 vCPUs (AMD EPYC, Intel Xeon).", "r²SCAN+rVV10 single point in our DFT code, 3 runs (95 atoms): 820 to 1,083 s each on 8 vCPUs (Intel Xeon).", "rev-vdW-DF2 relaxation in our DFT code (95 atoms): 1,033 s on 8 vCPUs (Intel Xeon).", "rev-vdW-DF2 single point in our DFT code (95 atoms): 151 s on 8 vCPUs (Intel Xeon).", "vdW-DF2 relaxation in our DFT code (95 atoms): 588 s on 8 vCPUs (AMD EPYC).", "vdW-DF2 single point in our DFT code (95 atoms): 189 s on 8 vCPUs (Intel Xeon)."]}